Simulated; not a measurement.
{"material": "GaN with B on 8.33% of the cation sites, as a (0001) film at -1% biaxial strain", "wanted": "its permittivity, stiffness and piezoelectric constants", "series": ["GaN with 4 X on cation sites, in a cell of 48 formula units, as a film at -1% strain: the element X changes", "Wurtzites with 4 B on cation sites, in a cell of 48 formula units, as a film at -1% strain: the host changes", "GaN with n B on cation sites, in a cell of 48 formula units, as a film at -1% strain: the number n changes", "GaN with 4 B on cation sites, in a cell of 48 formula units, as a film: the strain changes"], "method": "Plane-wave PAW DFT in our DFT code, at 0 K, in a neutral periodic cell of 48 formula units, Ga44B4N48, with a smooth cutoff centred at 570 eV (510 in HSE06). Structures were searched with the learned potential PET-MAD, and relaxed on the forces of r²SCAN+rVV10. The cations are in one fixed quasi-random arrangement. The film is a bulk cell with no surfaces, whose plane is held at this strain from the same composition's stress-free wurtzite phase (positive is tensile). Its height is free. Values in r²SCAN, PBEsol and LDA are each relaxed again in that functional, on its own lattice. Gaps are between the last filled and the first empty level on four k-points that include Γ, after a search for lower electronic states, and HSE06's are on the r²SCAN+rVV10 structures. Optical permittivities and Born charges are by perturbation theory, on k-points that our DFT code refines. The ions' harmonic response, the stiffness and the Berry phases are by finite differences on a shifted 2×2×2 k-mesh.", "definitions": "Permittivities are relative and at fixed strain, stiffnesses are at fixed field, and piezoelectric constants are the proper ones. All are those of one domain, with no part from moving walls, hopping defects or a change of phase. Axis 3 is c, from a cation to the anion that it bonds along c, and the tensors are averaged about it. d33f = e33/C33 and e31f = e31 − e33·C13/C33 are a clamped film's, kt² = e33²/(e33² + ε₀·ε33·C33), and the sound speed is the longitudinal one at open circuit. Stiffnesses are the slopes of the stress in the strained state, and C13 is that of σ3. The effective polar frequency is that at which one vibration with all the Born charges' strength would give the ions' part of the permittivity. The shifts are means along axis 3, for a field or a strain along it, and linearity is tested only there. Coordinations are Hoppe's effective ones.", "known_errors": ["Mean errors of r²SCAN+rVV10 against measurements at room temperature, with marks that were set beforehand: undoped wurtzites' stiffness, 5% on 15 values (mark 10%); undoped wurtzites' piezoelectric constants, 17% on 6 values (mark 20%); undoped wurtzites' static permittivity, 8% on 5 values (mark 15%); d33 in wurtzite alloys other than AlScN, 57% on 4 values (mark 30%), which misses; their gain in d33, 37% on 6 changes with doping (mark 50%); wurtzites' optical permittivity, 12% on 11 values (mark 10%) and 37% on 5 changes with doping (mark 50%), which misses.", "For GaN alone, the sizes were off by these amounts: static permittivity +0 to +1% (2 values); stiffness −2 to +5% (5 values); optical permittivity +1% (1 value).", "Most alloys' measured values are films' or resonators', and laboratories differ by up to about half, so that error may not all be the method's. Strained films, GaN's piezoelectric constants and hosts other than AlN, GaN and ZnO weren't checked against measurements.", "Against denser k-meshes, in three alloys, the semilocal permittivities, stiffnesses and e33 moved by 0.2% at most, and the shears' e by under 2%.", "In 8 polar cells VASP, along our DFT code's patterns of shifts, differed on average by 12.6% in the ions' part of ε33, 1.2% in e33 and 0.3% in C33.", "In 12 nitride alloys, the standard deviation between two or three quasi-random arrangements was 0 to 8% in e33, 1 to 12% in d33f and 0 to 5% in ε33."], "phases": {"wurtzite": {"static_permittivity_33": {"r²SCAN+rVV10": 10.89, "r²SCAN": 11.03, "PBEsol": 11.36, "LDA": 10.85}, "static_permittivity_11": {"r²SCAN+rVV10": 9.44, "r²SCAN": 9.49, "PBEsol": 9.93, "LDA": 9.55}, "optical_permittivity_33": {"r²SCAN+rVV10": 5.56, "r²SCAN": 5.55, "PBEsol": 6.02, "LDA": 5.83}, "optical_permittivity_11": {"r²SCAN+rVV10": 5.3, "r²SCAN": 5.29, "PBEsol": 5.73, "LDA": 5.55}, "e33_C_per_m2": {"r²SCAN+rVV10": 0.43, "r²SCAN": 0.33, "PBEsol": 0.47, "LDA": 0.55}, "e31_C_per_m2": {"r²SCAN+rVV10": -0.49, "r²SCAN": -0.46, "PBEsol": -0.5, "LDA": -0.53}, "e15_C_per_m2": {"r²SCAN+rVV10": -0.33, "r²SCAN": -0.3, "PBEsol": -0.32, "LDA": -0.35}, "d33f_pm_per_V": {"r²SCAN+rVV10": 0.98, "r²SCAN": 0.78, "PBEsol": 1.13, "LDA": 1.23}, "e31f_C_per_m2": {"r²SCAN+rVV10": -0.6, "r²SCAN": -0.54, "PBEsol": -0.61, "LDA": -0.67}, "thickness_coupling_kt2_percent": {"r²SCAN+rVV10": 0.4, "r²SCAN": 0.3, "PBEsol": 0.5, "LDA": 0.7}, "C33_GPa": {"r²SCAN+rVV10": 434, "r²SCAN": 426, "PBEsol": 415, "LDA": 446}, "C11_GPa": {"r²SCAN+rVV10": 405, "r²SCAN": 402, "PBEsol": 383, "LDA": 407}, "C12_GPa": {"r²SCAN+rVV10": 156, "r²SCAN": 152, "PBEsol": 148, "LDA": 159}, "C13_GPa": {"r²SCAN+rVV10": 107, "r²SCAN": 104, "PBEsol": 101, "LDA": 110}, "C44_GPa": {"r²SCAN+rVV10": 103, "r²SCAN": 103, "PBEsol": 97, "LDA": 102}, "sound_speed_along_c_km_per_s": {"r²SCAN+rVV10": 8.41, "r²SCAN": 8.35, "PBEsol": 8.25, "LDA": 8.43}, "gap_eV": {"r²SCAN+rVV10": 2.62, "r²SCAN": 2.62, "PBEsol": 2.14, "LDA": 2.38, "HSE06": 3.54}, "lattice_constants_A": {"r²SCAN+rVV10": [3.094, 5.119], "r²SCAN": [3.1, 5.128], "PBEsol": [3.098, 5.127], "LDA": [3.07, 5.084]}, "what_explains_them_in_r²SCAN+rVV10": {"c_over_a": 1.654, "mean_u": 0.3747, "least_and_most_buckling_of_a_column_A": [0.58, 0.78], "volume_per_cation_site_A3": 21.21, "density_g_per_cm3": 6.17, "by_element": {"Ga": {"coordination": 4.0, "bond_A": 1.929, "bader_charge_e": 1.67, "born_charge_11_33_e": [2.61, 2.75], "shift_against_N_pm_per_MV_per_cm": 0.22, "shift_against_N_pm_per_percent_of_strain": 0.77}, "B": {"coordination": 3.9, "bond_A": 1.639, "bader_charge_e": 2.21, "born_charge_11_33_e": [2.35, 2.46], "shift_against_N_pm_per_MV_per_cm": 0.26, "shift_against_N_pm_per_percent_of_strain": -0.82}, "N": {"coordination": 3.7, "bond_A": 1.879, "bader_charge_e": -1.71, "born_charge_11_33_e": [-2.59, -2.73]}}, "mean_stress_in_the_plane_GPa": -5.0, "effective_polar_frequency_11_33_per_cm": [586, 545], "ions'_part_of_the_permittivity_33": {"linear": 5.32, "between fields of ±1 MV/cm": 5.33}, "with_the_ions_clamped": {"e33_C_per_m2": -0.9, "C33_GPa": 506}, "ions'_part_of_e33_C_per_m2": {"linear": 1.33, "between strains of ±0.5%": 1.33}}, "second_code": {"method": "VASP 6.6.1, in r²SCAN+rVV10 at 600 eV on a shifted 2×2×2 k-mesh, from its own forces, stresses and Berry phases at our DFT code's structure, with the ions free only along our DFT code's patterns of shifts", "ions'_part_of_the_permittivity_33": {"our DFT code": 5.32, "VASP": 5.34}, "e33_C_per_m2": {"our DFT code": 0.43, "VASP": 0.43}, "C33_GPa": {"our DFT code": 434, "VASP": 436}}}}, "changes": {"from": "GaN with B on 8.33% of the cation sites, as a (0001) film at 0% biaxial strain", "the wurtzite phase's static permittivity along c": {"r²SCAN+rVV10": -0.03, "r²SCAN": -0.01, "PBEsol": -0.08, "LDA": -0.08, "methods_agree_on_the_sign": "too close to tell"}, "the wurtzite phase's e33, in C/m²": {"r²SCAN+rVV10": -0.17, "r²SCAN": -0.18, "PBEsol": -0.15, "LDA": -0.14, "methods_agree_on_the_sign": "yes"}, "the wurtzite phase's d33 with its plane clamped, in pm/V": {"r²SCAN+rVV10": -0.45, "r²SCAN": -0.47, "PBEsol": -0.42, "LDA": -0.38, "methods_agree_on_the_sign": "yes"}, "the wurtzite phase's thickness coupling kt², in %": {"r²SCAN+rVV10": -0.5, "r²SCAN": -0.4, "PBEsol": -0.4, "LDA": -0.4, "methods_agree_on_the_sign": "yes"}, "the wurtzite phase's C33, in GPa": {"r²SCAN+rVV10": 17, "r²SCAN": 16, "PBEsol": 18, "LDA": 20, "methods_agree_on_the_sign": "yes"}}, "r²SCAN+rVV10_structure_of_the_wurtzite_phase": {"cell_A": [[9.281, 0.0, 0.0], [0.0, 10.717, 0.0], [0.0, 0.0, 10.237]], "fractional_positions": {"Ga": "0.0007 0.9975 0.0011; 0.1685 0.2500 0.0009; 0.9984 0.1667 0.2503; 0.1733 0.4173 0.2560; 0.0067 0.0003 0.5012; 0.1746 0.2473 0.5005; 0.9997 0.1656 0.7522; 0.1752 0.4167 0.7435; 0.0015 0.4994 0.0010; 0.1695 0.7506 0.0006; 0.9958 0.6672 0.2506; 0.1723 0.9180 0.2576; 0.0087 0.5022 0.5016; 0.1762 0.7476 0.5018; 0.9989 0.6678 0.7521; 0.1727 0.9172 0.7435; 0.3344 0.9999 0.9989; 0.4981 0.2565 0.9925; 0.3381 0.1629 0.2550; 0.4985 0.4247 0.2536; 0.4926 0.2539 0.5050; 0.3367 0.1691 0.7440; 0.3358 0.4984 0.9907; 0.5018 0.7487 0.0058; 0.3389 0.6598 0.2554; 0.5001 0.9129 0.2566; 0.4960 0.7468 0.4937; 0.3395 0.6574 0.7441; 0.4965 0.9165 0.7435; 0.6640 0.0004 0.0003; 0.8326 0.2517 0.0018; 0.6645 0.1700 0.2503; 0.8292 0.4255 0.2520; 0.6582 0.0033 0.5012; 0.8335 0.2527 0.5012; 0.6631 0.1742 0.7511; 0.8263 0.4181 0.7502; 0.6598 0.5021 0.9989; 0.8278 0.7472 0.0067; 0.8276 0.9116 0.2522; 0.6551 0.5028 0.4985; 0.8289 0.7483 0.4946; 0.6607 0.6607 0.7493; 0.8296 0.9145 0.7502", "B": "0.3353 0.9991 0.5003; 0.4991 0.4173 0.7383; 0.3396 0.4949 0.4996; 0.6644 0.6666 0.2499", "N": "0.9992 0.9949 0.1912; 0.1700 0.2485 0.1914; 0.0022 0.1695 0.4377; 0.1939 0.4242 0.4492; 0.9992 0.9974 0.6884; 0.1657 0.2484 0.6867; 0.9996 0.1661 0.9407; 0.1666 0.4160 0.9325; 0.0038 0.4988 0.1905; 0.1706 0.7500 0.1919; 0.0038 0.6710 0.4377; 0.1927 0.9247 0.4484; 0.9997 0.4998 0.6891; 0.1703 0.7461 0.6888; 0.9986 0.6684 0.9417; 0.1685 0.9171 0.9330; 0.3372 0.9975 0.1851; 0.4996 0.2576 0.1849; 0.3366 0.1427 0.4466; 0.4753 0.4247 0.4424; 0.3359 0.0034 0.6618; 0.4996 0.2743 0.6938; 0.3340 0.1656 0.9327; 0.4988 0.4192 0.9066; 0.3338 0.4991 0.1782; 0.5206 0.7390 0.1996; 0.3346 0.6386 0.4474; 0.4762 0.9244 0.4465; 0.3552 0.4879 0.6720; 0.5011 0.7493 0.6809; 0.3356 0.6670 0.9343; 0.4989 0.9144 0.9339; 0.6638 0.0011 0.1897; 0.8317 0.2556 0.1897; 0.6620 0.1728 0.4389; 0.8323 0.4223 0.4408; 0.6641 0.0052 0.6886; 0.8340 0.2509 0.6884; 0.6657 0.1680 0.9385; 0.8302 0.4193 0.9395; 0.6630 0.5234 0.1947; 0.8088 0.7375 0.1976; 0.6634 0.6677 0.4123; 0.8315 0.9197 0.4399; 0.6425 0.4889 0.6899; 0.8279 0.7453 0.6838; 0.6648 0.6670 0.9348; 0.8317 0.9144 0.9399"}}, "run_times": ["one phase's search with PET-MAD, and its r²SCAN+rVV10 relaxations in our DFT code (96 atoms): 140 s on 4 vCPUs (AMD EPYC).", "one phase's search with PET-MAD, and its r²SCAN+rVV10 relaxations in our DFT code (96 atoms): 143 s on 8 vCPUs (Intel Xeon).", "one phase's r²SCAN+rVV10 relaxations in our DFT code as a clamped film, with starts and steps from PET-MAD (96 atoms): 142 s on 8 vCPUs (AMD EPYC).", "r²SCAN+rVV10 relaxations and responses to fields and strains, for 1 phase, in our DFT code (96 atoms): 127 s on one H200.", "the phases relaxed again in r²SCAN, in our DFT code, with steps from PET-MAD (96 atoms): 80 s on 8 vCPUs (AMD EPYC).", "r²SCAN relaxations and responses to fields and strains, for 1 phase, in our DFT code (96 atoms): 69 s on one H200.", "the phases relaxed again in PBEsol, in our DFT code, with steps from PET-MAD (96 atoms): 81 s on 8 vCPUs (AMD EPYC).", "PBEsol relaxations and responses to fields and strains, for 1 phase, in our DFT code (96 atoms): 55 s on one H200.", "the phases relaxed again in LDA, in our DFT code, with steps from PET-MAD (96 atoms): 98 s on 8 vCPUs (AMD EPYC).", "LDA relaxations and responses to fields and strains, for 1 phase, in our DFT code (96 atoms): 53 s on one H200.", "HSE06 single points in our DFT code, with a search for lower electronic states (96 atoms): 11 s on one H200."]}